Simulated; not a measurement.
{"formula": "ZrAgIn", "space_group": "P-6m2", "property": "relaxed structure and formation energy", "method": {"name": "r²SCAN", "program": "dft", "known_error": "On alloys and other crystals with few anions or none in our tests, it missed measured formation enthalpies by 0.05 eV per atom and volumes by 1.5% on average. Its competing phases and elements may have used any of our builds. Put on one zero, their energies agreed within 0.13 meV per atom in nine of ten, but about one magnetic run in fifty ended in another state."}, "notes": ["A learned potential took the relaxation's first steps, and DFT finished it. No distortion of lower symmetry was looked for, except any that an order of spins or orbitals brings, so the crystal may be unstable against one.", "The hull is built from a list of measured and predicted phases of these elements, in the same method. Most of those were relaxed by a learned potential and then loosely by DFT, which in a few left the potential's cell as it was.", "In our tests the cohesive energies of 22 transition metals missed by 0.4 eV per atom on average, and a compound carries its elements' errors in proportion.", "The states at the Fermi level are averaged over about 0.1 eV.", "The formation energy is relative to ω-Zr (lower in r²SCAN than its usual form), fcc Ag and tetragonal In."], "values": {"formation_energy_eV_per_atom": -0.242, "energy_above_hull_meV_per_atom": 47, "cohesive_energy_eV_per_atom": 3.9, "band_gap_eV": 0.0, "states_at_fermi_level_per_eV_per_atom": 0.66, "unenhanced_sommerfeld_coefficient_mJ_per_K2_per_mol_of_atoms": 1.55, "density_g_per_cm3": 8.46, "volume_Å3_per_atom": 20.55, "magnetic_order": "none", "dimensions_of_bonding": 3, "is_polar": false, "nearest_neighbours_Å": {"Ag–In": 2.74, "Zr–Ag": 3.16}, "neighbours": {"Zr": "6 Ag at 3.16 Å, 6 In at 3.16 Å and 2 Zr at 3.17 Å", "Ag": "3 In at 2.74 Å, 6 Zr at 3.16 Å and 2 Ag at 3.17 Å", "In": "3 Ag at 2.74 Å, 6 Zr at 3.16 Å and 2 In at 3.17 Å"}, "lowest_mixture_of_other_formulas": [{"formula": "ZrIn", "space_group": "P4/mmm", "share_of_atoms": 0.667, "formation_energy_eV_per_atom": -0.434, "structure_is_from": "the Materials Project"}, {"formula": "Ag", "share_of_atoms": 0.333}], "energy_above_that_mixture_meV_per_atom": 47}, "structure": {"cell": {"a": 4.738, "c": 3.171}, "sites": [["Zr", "1a", 0, 0, 0], ["Ag", "1d", "1/3", "2/3", 0.5], ["In", "1f", "2/3", "1/3", 0.5]], "relaxed_in": "r²SCAN", "before_relaxation": {"source": "a calculated one from the Alexandria database", "space_group": "P-6m2", "cell": {"a": 4.789, "c": 3.154}, "sites": [["Zr", "1a", 0, 0, 0], ["Ag", "1d", "1/3", "2/3", 0.5], ["In", "1f", "2/3", "1/3", 0.5]]}}, "notes_on_the_results": {"notes": ["Another structure of this formula, one from Alexandria in space group Cmcm, lies 8 meV per atom below the crystal. That structure has a formation energy of −0.251 eV per atom and 20.3 Å³ per atom, and is listed with 6 atoms in its primitive cell. On its own mesh of k-points, that structure's gap is zero in r²SCAN.", "No lower state came from starting with parallel or opposed spins."]}, "run_times": {"relaxation_and_ground_state": ["The learned potential PET-MAD, first guess at the structure, which DFT may not use (3 atoms): 13 s on 4 vCPUs (AMD EPYC).", "r²SCAN single point, 9 runs: from 7 s (3 atoms, 200 k-points, spin-polarised) to 34 s (6 atoms, 352 k-points, spin-polarised, light settings) on 4 vCPUs (Intel Xeon), summing to 2.4 min.", "r²SCAN relaxation (3 atoms, 768 k-points, 5 steps): 11 s on 4 vCPUs (Intel Xeon).", "r²SCAN relaxation (3 atoms, 4,116 k-points, 5 steps): 14 s on 16 vCPUs (Intel Xeon).", "r²SCAN single point with band energies (3 atoms, 972 k-points, bands at 282 k-points): 14 s on 4 vCPUs (Intel Xeon).", "Together these used 16 vCPU-minutes."]}}